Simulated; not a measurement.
{"formula": "KSn4(PO4)3", "space_group": "R3c", "property": "band gap under pressure", "method": {"name": "r²SCAN, from cells of slightly less and more volume with the shape and atoms relaxed, at 0 K", "program": "dft", "known_error": "In our tests of r²SCAN on nine mostly stiff crystals without moments, the gap's dE/d ln V was on average 1.0 eV from the measured one and its dE/dP 7 meV per GPa, though a soft crystal's error per GPa can be many times that."}, "notes": ["The slopes leave out spin–orbit coupling, which can change them.", "The remaining notes are on the crystal's structure and ground state.", "The gap in r²SCAN is typically 20 to 30% too narrow, by our tests."], "caution": "Some of these results are doubtful; see the notes after them.", "values": {"gap_slope_with_pressure_meV_per_GPa": -45.7, "gap_slope_with_log_volume_eV": 0.7, "least_direct_gap_slope_with_log_volume_eV": 0.7, "hydrostatic_bulk_modulus_GPa": 15.4}, "structure": {"cell": {"a": 9.829, "c": 24.57}, "sites": [["K", "6a", 0, 0, -0.0007], ["Sn", "6a", 0, 0, 0.1492], ["Sn", "18b", 0.1593, 0.409, 0.453], ["P", "18b", 0.005, 0.4703, 0.2494], ["O", "18b", 0.0114, 0.4681, 0.6932], ["O", "18b", 0.0381, 0.2504, 0.9137], ["O", "18b", 0.1119, 0.3712, 0.1266], ["O", "18b", 0.1673, 0.4907, 0.2634]], "relaxed_in": "r²SCAN", "starting_structure": "a measured one from the Crystallography Open Database"}, "ground_state": {"method": "r²SCAN", "program": "dft", "energy_above_hull_meV_per_atom": 0, "band_gap_eV": 4.15, "band_gap_with_spin_orbit_eV": 4.09, "magnetic_order": "none"}, "notes_on_the_results": {"notes": ["With 2% less and more volume (steps of 0.02 in ln V), and the shape and atoms relaxed, the pressure changes by +0.32 and −0.29 GPa, which is a bulk modulus of 15.4 GPa. Each 1% of volume changes a by 0.34% and c by 0.32%.", "The r²SCAN gap changes by −15 meV when squeezed and by +14 meV when stretched, so dE/d ln V is 0.70 eV and dE/dP is −45.7 meV per GPa.", "The gap stays direct, so the least direct gap has nearly the same slope.", "A slope of under 1 eV in the volume is within the method's error, so even its sign is unsure."]}, "run_times": {"this_property": ["r²SCAN relaxation in a fixed cell, 7 runs (40 atoms, 4×4×4 k-mesh): from 29 s (2 steps) to 93 s (6 steps) on 16 vCPUs (AMD EPYC), summing to 5.4 min.", "r²SCAN single point with band energies, 3 runs (40 atoms, 16 k-points, bands at 22 k-points): 22 to 28 s each on 16 vCPUs (AMD EPYC), summing to 77 s.", "Together these used 1.8 vCPU-hours."]}}